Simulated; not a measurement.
{"formula": "Ag2CdSnSeS3", "space_group": "Cm", "property": "large polarons", "method": {"name": "r²SCAN+rVV10, by Fröhlich's model and Feynman's solution of it, from the band masses, the Born charges and the vibrations at Γ, with the response to a field in r²SCAN", "program": "dft", "known_error": "In our tests on six simple semiconductors and halides, the electrons' coupling lay within 20% of the value that follows from measurements in five (listed by Devreese, arXiv:cond-mat/0004497) and was half of it in CuCl (whose measured phonon we took from memory), and holes, edges of d or f bands and compounds of Pb, Bi or Po weren't tested."}, "notes": ["Spin–orbit coupling is left out. Where an edge is made of the levels of Sn or Se, other than s levels, it can change that carrier's mass severalfold, and the other values change with the mass.", "Masses are in electron masses, at the polar phonons' energy from each band edge, and α is the Fröhlich coupling. The model leaves out short-range forces, which can trap a carrier whatever its α.", "The remaining notes are on the crystal's structure and ground state.", "r²SCAN+rVV10 puts Cu's and Ag's filled d levels too high, so such a compound's gap is typically 0.6 to 1.1 eV too narrow, and can close."], "caution": "Some of these results are doubtful; see the notes after them.", "values": {"electron_frohlich_coupling": 0.283, "electron_polaron_binding_meV": 8.0, "electron_polaron_mass_m_e": 0.11, "hole_frohlich_coupling": 0.681, "hole_polaron_binding_meV": 19, "hole_polaron_mass_m_e": 0.64, "mean_longitudinal_polar_phonon_meV": 28}, "structure": {"cell": {"a": 8.214, "b": 8.092, "c": 7.252, "beta": 124.16}, "sites": [["Ag", "4b", 0, 0.2295, 0], ["Cd", "2a", 0.4849, 0, 0.481], ["Sn", "2a", 0.9853, 0, 0.4856], ["Se", "2a", 0.3576, 0, 0.7452], ["S", "2a", 0.8603, 0, 0.7182], ["S", "4b", 0.3681, 0.261, 0.2417]], "relaxed_in": "r²SCAN+rVV10", "starting_structure": "a calculated one from the Open Quantum Materials Database"}, "ground_state": {"method": "r²SCAN+rVV10", "program": "dft", "energy_above_hull_meV_per_atom": 23, "magnetic_order": "none"}, "notes_on_the_results": {"notes": ["ε∞ is 7.41 and ε₀ is 10.4, and 1/ε∞ − 1/ε₀, as a mean over directions, is 0.0387. The longitudinal polar modes that screen most lie between 16 and 43 meV.", "Electrons, at Γ: the conductivity mass is 0.11, and α uses ⟨√m⟩² = 0.10. Summed over the polar modes, α is 0.28, and with a mean phonon of 28 meV the length √(ħ/2mω) is 36.1 Å. The polaron is bound by 8.0 meV, and its mass is 0.11.", "Holes, at Γ: the conductivity mass is 0.53, and α uses ⟨√m⟩² = 0.61. Summed over the polar modes, α is 0.68, and with a mean phonon of 28 meV the length √(ħ/2mω) is 15.0 Å. The polaron is bound by 19.2 meV, and its mass is 0.64. With the band's anisotropy, the coupling adds to the polaron's mass, to first order, as α = 1.10 would in a round band. By direction and band, the masses run from about 0.094 to 5.0 or more, so one mass stands for them only roughly.", "Each band within 0.12 eV of an edge is calculated out to 0.4 Å⁻¹ from it, and interpolated smoothly between the calculated directions. The conductivity mass is from the carriers' mean squared speed in those bands, by Boltzmann's weights. Their kT is set to two fifths of the phonons' energy, so that a parabolic band's current would be carried at that energy.", "For the coupling and the range of masses, a band is taken as a parabola in each direction, which understates α and the polaron's mass where it flattens further out. Where it doesn't reach the phonons' energy, the parabola is fitted where it comes nearest to that, and is rough. In the coupling, a split-off band counts by its Boltzmann factor at 300 K, or is left out if it's over 0.04 eV away and flat in some direction. A polaron's mass is the conductivity mass times the factor that Feynman's whole solution gives for the ellipsoid that best fits its band.", "With so narrow a calculated gap, ε∞ and a light band's mass can be far off, and the polarons' values with them."]}, "run_times": {"this_property": ["r²SCAN+rVV10 finite-difference Γ-point phonons with their ground state (8 atoms, 180 k-points): 2.9 min on 16 vCPUs (AMD EPYC).", "r²SCAN DFPT permittivity and Born charges with their ground state (8 atoms, 180 k-points, 180-point k-mesh for the density and further k-points of its own for the field's response): 99 s on 16 vCPUs (AMD EPYC).", "r²SCAN+rVV10 single point with band energies (8 atoms, 128 k-points, bands at 105 k-points): 11 s on 16 vCPUs (AMD EPYC).", "Together these used 76 vCPU-minutes."]}}